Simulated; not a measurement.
{"formula": "La3Cu2In3", "space_group": "P-62m", "property": "electric field gradients and quadrupole couplings", "method": {"name": "r²SCAN", "program": "dft", "known_error": "In our tests on 74 crystals, 83 quadrupole couplings of various elements lay typically 10% from the measured ones, and within 25% four times in five, though small ones can be far off."}, "notes": ["The gradients are for atoms at rest. Vzz is the tensor's principal value of largest size. A coupling is the size of eQVzz/h, for the isotope's tabulated quadrupole moment Q (Stone, IAEA, INDC(NDS)-0833, 2021).", "Spin–orbit coupling is left out, which can move the gradients at and beside In. In our tests it moved some heavy elements' by next to nothing, and Bi's in Bi₂Se₃ by over half."], "caution": "Some of these results are doubtful; see the notes after them.", "values": {"sites": {"La": {"Vzz_1e21_V_per_m2": 2.42, "asymmetry": 0.77, "isotope": "139La", "quadrupole_coupling_size_MHz": 12.1, "highest_NQR_line_MHz": 2.42}, "Cu": {"Vzz_1e21_V_per_m2": 4.45, "asymmetry": 0.0, "Vzz_axis": "along c", "isotope": "63Cu", "quadrupole_coupling_size_MHz": 23.6, "highest_NQR_line_MHz": 11.8}, "In": {"Vzz_1e21_V_per_m2": -9.63, "asymmetry": 0.14, "isotope": "115In", "quadrupole_coupling_size_MHz": 180, "highest_NQR_line_MHz": 29.9}}}, "structure": {"cell": {"a": 7.704, "c": 4.082}, "sites": [["La", "3f", 0.4085, 0, 0], ["Cu", "2d", "1/3", "2/3", 0.5], ["In", "3g", 0.763, 0, 0.5]], "relaxed_in": "r²SCAN", "starting_structure": "a guess, made by putting other elements into a known structure and scaling its cell"}, "ground_state": {"method": "r²SCAN", "program": "dft", "energy_above_hull_meV_per_atom": 78, "magnetic_order": "none"}, "notes_on_the_results": {"notes": ["By Löwdin's projections, Cu's d orbitals hold 9.70 electrons, and dxy + dx²−y² − (dxz + dyz)/2 − dz² is +0.01, with z along the axis of Vzz. These counts move charge from anions to cations, so they compare only between sites with like neighbours, and to about 0.03 electron. A positive imbalance makes Vzz more positive, but uneven p orbitals, which aren't counted, often outweigh it.", "At La and In, a coarser mesh of k-points may change the gradient by up to a quarter, or by 0.04 × 10²¹ V/m² where it is small.", "The remaining notes are on the crystal's structure and ground state.", "Another structure of this formula, one from Alexandria in space group C2/m, lies 42 meV per atom below the crystal."]}, "run_times": {"this_property": ["r²SCAN single point with electric field gradients (8 atoms, 2,420 k-points): 19 s on 16 vCPUs (AMD EPYC).", "r²SCAN single point with electric field gradients (8 atoms, 1,296 k-points): 76 s on 4 vCPUs (Intel Xeon).", "r²SCAN single point (8 atoms, 588 k-points): 45 s on 4 vCPUs (Intel Xeon).", "Together these used 13 vCPU-minutes."]}}